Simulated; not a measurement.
{"formula": "Sr4Pt2Ag", "space_group": "Cm", "property": "orbital make-up of the electronic states", "method": {"name": "r²SCAN, with Löwdin's projections of the states", "program": "our DFT code", "known_error": "In our tests on 61 crystals, our DFT code and VASP agreed within 0.05 eV on a centre and 1 point on a share nine times in ten, but another choice of orbitals often changes a share by 10 to 60% of itself, and typically moves a centre by 0.1 eV, or by 0.3 for an early metal's d and 0.7 for a metal's p."}, "notes": ["Our DFT code projects the states on free atoms' orbitals, made orthogonal by Löwdin's method, and our own script averages over energy, so counts and shares are approximate.", "A shell's centre is the mean energy of the middle 80% of its filled states, over all its element's atoms, and its marks are the means around their 10% and 90% points. Its count includes its share of the bonds, so a formally empty shell has one too.", "Energies are from the Fermi level, and states are counted down to −12 eV. A shell may have gaps between its marks, so its centre is a mean and needn't be a level. Weight in a distant band can pull a mark far out, and the centre too.", "Densities of states are of both spins, and are converged to about 5%, except beside narrow peaks and in dips. Those at the Fermi level are averaged over about 0.1 eV, so beside a steep edge they take in its tail.", "The rest of the states lies in shells that aren't named, such as most elements' outer s, or in no orbital, as between the atoms. Most metals' empty p shells aren't projected on, so their neighbours' counts and shares take in part of that weight.", "The empty d shell of Sr is projected on for the shares, and not for the counts.", "The d shell of Sr is wide enough to take in part of the neighbours' states, so its weight at the Fermi level can be too high.", "These states are calculated without spin–orbit coupling, which would split Pt 5d."], "values": {"filled_shells": {"Pt 5d": {"electrons_per_atom": 9.6, "centre_eV": -2.71, "lower_mark_eV": -3.5, "upper_mark_eV": -1.9}, "Ag 4d": {"electrons_per_atom": 9.9, "centre_eV": -5.06, "lower_mark_eV": -5.2, "upper_mark_eV": -4.8}}, "states_at_the_fermi_level_per_eV_per_atom": 0.34, "mean_states_per_eV_per_atom_in_ranges_from_the_fermi_level": {"−1.5 to 0 eV": 0.36, "−0.3 to 0 eV": 0.35, "0 to 0.3 eV": 0.43, "0 to 1.5 eV": 0.7}, "shares_at_the_fermi_level_percent": {"Sr 4d": 58, "Pt 5d": 6, "Ag 4d": 1, "the rest": 36}, "states_at_the_fermi_level_per_eV_per_atom_of_its_element": {"Sr 4d": 0.35, "Pt 5d": 0.072, "Ag 4d": 0.014}}, "structure": {"cell": {"a": 12.215, "b": 9.335, "c": 8.268, "beta": 109.15}, "sites": [["Sr", "2a", 0, 0, 0], ["Sr", "2a", 0.0078, 0, 0.5261], ["Sr", "2a", 0.4847, 0, 0.9978], ["Sr", "2a", 0.4943, 0, 0.5154], ["Sr", "4b", 0.2173, 0.238, 0.8684], ["Sr", "4b", 0.2368, 0.2333, 0.3761], ["Pt", "2a", 0.2749, 0, 0.1447], ["Pt", "2a", 0.282, 0, 0.6513], ["Pt", "4b", 0.4371, 0.2518, 0.7276], ["Ag", "2a", 0.781, 0, 0.153], ["Ag", "2a", 0.7856, 0, 0.6496]], "relaxed_in": "r²SCAN", "starting_structure": "a calculated one from the Alexandria database"}, "ground_state": {"method": "r²SCAN", "program": "our DFT code", "energy_above_hull_meV_per_atom": 30, "magnetic_order": "none"}, "notes_on_the_results": {"notes": ["Within 1.5 eV of the Fermi level the density of states, per eV and atom and averaged over about 0.1 eV, is highest (1.12) at +1.40 eV. Within 1.5 eV of the Fermi level it is lowest (0.086) at −1.20 eV."]}, "run_times": {"this_property": ["Our DFT code, r²SCAN single point with density of states, 2 runs (14 atoms, 5×5×5 k-mesh, 9×9×9 k-mesh for the density of states): 2.5 to 3.1 min each on 16 vCPUs (AMD EPYC).", "Of these, the runs added for the analysis of the shells (methods run: r²SCAN) used 40 vCPU-minutes.", "Of these, the runs added for the analysis of the Fermi level (methods run: r²SCAN) used 49 vCPU-minutes.", "A calculation may also rest on runs that weren't added for it."]}}